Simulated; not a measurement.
{"formula": "V3O3(PO4)", "space_group": "R3m", "property": "infrared spectrum", "method": {"name": "r²SCAN+U (U = 1 eV on V), from the harmonic vibrations at Γ and the Born charges, with those charges from Berry phases, and with the electronic permittivity in HSE06", "program": "dft", "known_error": "In our tests of r²SCAN on 200 measured infrared and Raman lines of 41 crystals, half of the frequencies were within 1.6% and nine in ten within 7%, soft ones worst, but no intensity was compared with a measurement; none of those tests was on a magnet."}, "notes": ["In our tests HSE06's electronic permittivity was 5% below the measured one in MnO, and 7 to 25% below PBEsol+U's in four oxides.", "By symmetry, the optical modes are 7A1 + 10E, seen in both Raman and infrared spectra; and 3A2, seen in neither.", "Only a few kinds of bond are examined in naming a mode's motion, so it may also stretch others.", "The lines are at their harmonic, transverse frequencies, and a negative one is imaginary. Stability away from Γ wasn't calculated. Intensities are areas, averaged over directions and for a mole of the formula as it's written. A relative one has the largest as 100, and is null where symmetry forbids the line. Brackets give the direction of the field that is absorbed. Only the main shares of the kinetic energy are given.", "The remaining notes are on the crystal's structure and ground state.", "In our tests on oxides, the gap in r²SCAN with a U missed measured ones by 0.5 eV on average, and was about as often too wide as too narrow.", "r²SCAN+U can choose the wrong magnetic order, or give one to a crystal that really has none."], "structure": {"cell": {"a": 8.012, "c": 6.942}, "sites": [["V", "9b", 0.1278, 0.8722, 0], ["P", "3a", 0, 0, 0.5945], ["O", "3a", 0, 0, 0.8233], ["O", "9b", 0.2098, 0.7902, 0.7733], ["O", "9b", 0.2278, 0.7722, 0.2019]], "relaxed_in": "r²SCAN+U (U = 1 eV on V)", "starting_structure": "a calculated one from the Open Quantum Materials Database"}, "values": {"infrared_active_lines": 17, "strongest_line_cm-1": null, "as_calculated_for_the_unstable_structure": {"strongest_line_cm-1": 1090, "its_intensity_km_per_mol": 2895, "total_intensity_km_per_mol": 10701, "highest_polar_longitudinal_frequency_cm-1": 1169, "lines": [{"frequency_cm-1": -60, "symmetry": "A2", "relative_intensity": null, "raman_active": false, "kinetic_energy": "O 78%, V 22%", "motion": "turns PO₄ groups"}, {"frequency_cm-1": 123, "symmetry": "E (⊥ c)", "relative_intensity": 6, "raman_active": true, "kinetic_energy": "O 75%, V 16%"}, {"frequency_cm-1": 204, "symmetry": "E (⊥ c)", "relative_intensity": 2, "raman_active": true, "kinetic_energy": "V 73%, O 24%"}, {"frequency_cm-1": 246, "symmetry": "A2", "relative_intensity": null, "raman_active": false, "kinetic_energy": "V 61%, O 39%"}, {"frequency_cm-1": 248, "symmetry": "E (⊥ c)", "relative_intensity": 9, "raman_active": true, "kinetic_energy": "O 90%"}, {"frequency_cm-1": 253, "symmetry": "A1 (∥ c)", "relative_intensity": 0, "raman_active": true, "kinetic_energy": "V 59%, O 28%"}, {"frequency_cm-1": 324, "symmetry": "A1 (∥ c)", "relative_intensity": 4, "raman_active": true, "kinetic_energy": "O 90%"}, {"frequency_cm-1": 351, "symmetry": "E (⊥ c)", "relative_intensity": 30, "raman_active": true, "kinetic_energy": "O 64%, V 33%", "motion": "stretches V–O"}, {"frequency_cm-1": 368, "symmetry": "A1 (∥ c)", "relative_intensity": 13, "raman_active": true, "kinetic_energy": "V 53%, O 44%", "motion": "stretches V–O"}, {"frequency_cm-1": 407, "symmetry": "E (⊥ c)", "relative_intensity": 0, "raman_active": true, "kinetic_energy": "V 52%, O 45%"}, {"frequency_cm-1": 420, "symmetry": "E (⊥ c)", "relative_intensity": 2, "raman_active": true, "kinetic_energy": "O 58%, V 40%"}, {"frequency_cm-1": 524, "symmetry": "A2", "relative_intensity": null, "raman_active": false, "kinetic_energy": "O 83%, V 17%", "motion": "stretches V–O"}, {"frequency_cm-1": 551, "symmetry": "A1 (∥ c)", "relative_intensity": 0, "raman_active": true, "kinetic_energy": "O 58%, P 35%", "motion": "bends PO₄ groups"}, {"frequency_cm-1": 583, "symmetry": "E (⊥ c)", "relative_intensity": 73, "raman_active": true, "kinetic_energy": "O 83%, V 15%", "motion": "stretches V–O"}, {"frequency_cm-1": 593, "symmetry": "E (⊥ c)", "relative_intensity": 39, "raman_active": true, "kinetic_energy": "O 70%, P 22%", "motion": "bends PO₄ groups"}, {"frequency_cm-1": 620, "symmetry": "A1 (∥ c)", "relative_intensity": 50, "raman_active": true, "kinetic_energy": "O 79%, V 19%", "motion": "stretches V–O"}, {"frequency_cm-1": 641, "symmetry": "E (⊥ c)", "relative_intensity": 0, "raman_active": true, "kinetic_energy": "O 89%", "motion": "stretches V–O"}, {"frequency_cm-1": 905, "symmetry": "A1 (∥ c)", "relative_intensity": 28, "raman_active": true, "kinetic_energy": "O 67%, P 33%", "motion": "stretches P–O antisymmetrically"}, {"frequency_cm-1": 1044, "symmetry": "A1 (∥ c)", "relative_intensity": 14, "raman_active": true, "kinetic_energy": "O 96%", "motion": "stretches P–O"}, {"frequency_cm-1": 1090, "symmetry": "E (⊥ c)", "relative_intensity": 100, "raman_active": true, "kinetic_energy": "O 63%, P 37%", "motion": "stretches P–O antisymmetrically"}]}}, "ground_state": {"method": "r²SCAN+U", "program": "dft", "energy_above_hull_meV_per_atom": 20, "magnetic_order": "ferromagnetic"}, "notes_on_the_results": {"notes": ["No line or strength counts as a value, since the structure is unstable.", "The Born charges, as means over directions and each element's atoms, are 3.38 for V, 4.41 for P and −2.08 for O. A line's dipole needn't follow from the mean Born charges, since their principal values run from −3.70 to −0.86 for O.", "An imaginary frequency means that in r²SCAN+U the crystal would distort along that vibration. Moving the atoms along the vibration at 60i cm⁻¹ would lower the space group to R3."]}, "run_times": {"this_property": ["r²SCAN+U finite-difference Γ-point phonons with their ground state (11 atoms, 176 k-points, spin-polarised): 2.4 min on 16 vCPUs (AMD EPYC).", "r²SCAN+U single point with Berry-phase polarisation (11 atoms, 7×7×7 k-mesh, spin-polarised): 22 s on 4 vCPUs (AMD EPYC).", "r²SCAN+U single point with Berry-phase polarisation, 16 runs (11 atoms, 7×7×7 k-mesh, spin-polarised): 11 to 33 s each on 16 vCPUs (AMD EPYC), summing to 5.1 min.", "HSE06 single point (11 atoms, 80 k-points, spin-polarised): 90 s on 16 vCPUs (AMD EPYC).", "HSE06 DFPT permittivity and Born charges with their ground state (11 atoms, 80 k-points, further k-points of its own for the field's response, spin-polarised): 2.1 min on 32 vCPUs (AMD EPYC).", "Together these used 3.6 vCPU-hours."]}}